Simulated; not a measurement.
{"formula": "BeO", "space_group": "F-43m", "property": "infrared spectrum", "method": {"name": "r²SCAN, from the harmonic vibrations at Γ and the Born charges", "program": "dft", "known_error": "In our tests of r²SCAN on 200 measured infrared and Raman lines of 41 crystals, half of the frequencies were within 1.6% and nine in ten within 7%, soft ones worst, but no intensity was compared with a measurement."}, "notes": ["By symmetry, the optical modes are T2, seen in both Raman and infrared spectra.", "The lines are at their harmonic, transverse frequencies. Stability away from Γ wasn't calculated. Intensities are areas, averaged over directions and for a mole of the formula as it's written. A relative one has the largest as 100. Only the main shares of the kinetic energy are given.", "The remaining notes are on the crystal's structure and ground state.", "The gap in r²SCAN is typically 20 to 30% too narrow, by our tests."], "caution": "The crystal's structure or ground state is in some doubt; see the notes after the results.", "structure": {"cell": {"a": 3.796}, "sites": [["Be", "4a", 0, 0, 0], ["O", "4c", 0.25, 0.25, 0.25]], "relaxed_in": "r²SCAN", "starting_structure": "a calculated one from the Alexandria database"}, "values": {"infrared_active_lines": 1, "strongest_line_cm-1": 727, "its_intensity_km_per_mol": 1674, "total_intensity_km_per_mol": 1674, "highest_polar_longitudinal_frequency_cm-1": 1107, "lines": [{"frequency_cm-1": 727, "symmetry": "T2", "relative_intensity": 100, "raman_active": true, "kinetic_energy": "Be 64%, O 36%"}]}, "measured": ["Measured on BeO (P63mc): zone-centre LO phonon 32.7 THz.", "Measured on BeO (wurtzite, P63mc): zone-centre LO phonon 1095 cm⁻¹ (single crystal, E1).", "Measured on BeO (wurtzite, P63mc): zone-centre LO phonon 1085 cm⁻¹ (single crystal, A1)."], "ground_state": {"method": "r²SCAN", "program": "dft", "energy_above_hull_meV_per_atom": 7, "magnetic_order": "none"}, "notes_on_the_results": {"notes": ["The Born charges, as means over directions and each element's atoms, are 1.82 for Be and −1.82 for O. A flat surface's strongest phonon polariton, at which the permittivity is −1, lies at 1024 cm⁻¹.", "The remaining notes are on the crystal's structure and ground state.", "The crystal lies 7 meV per atom above another structure of this formula, a measured one (COD 9008861) in space group P6_3mc."]}, "run_times": {"this_property": ["r²SCAN DFPT Γ-point phonons, permittivity and Born charges with their ground state (2 atoms, 9×9×9 k-mesh, further k-points of its own for the field's response): 6 s on 4 vCPUs (AMD EPYC)."]}}